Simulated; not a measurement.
{"property": "energy of a planar fault", "host": "BN", "host_structure": "zinc-blende", "fault": "coherent twin boundary on (1 1 1)", "condition": "2×10²⁰ free holes per cm³", "series": ["The coherent twin boundary on (1 1 1) in zinc-blende BN, by free carriers"], "definition": "The energy is the excess over the perfect crystal, for each unit of the fault's area. The twin is a rotated one, which keeps the crystal's polarity. The carriers have a uniform background of opposite charge in place of dopants, in the neutral crystal's lattice. The smearing weakens their binding, and a deep level can draw only on the carriers of this short cell.", "method": "r²SCAN, with plane waves and PAW, in a periodic cell of 68 atoms with no vacuum, and two boundaries in its 71 Å. The stacking defines the structure, so none was searched for. The atoms and the cell relaxed along the normal, keeping the threefold symmetry. The plane waves faded out smoothly about a cutoff of 510 eV, with Gaussian smearing of 0.1 eV, and energies are taken to zero width. It was relaxed on 20×20×1 k-points, and its energy is on 40×40×2. The DFT code's search for lower electronic states ran on each final structure, and included magnetic ones. HSE06, PBEsol and LDA repeated it as single points on r²SCAN's structures, at 480, 480 and 480 eV. The structures were scaled by 0.999 for PBEsol and 0.992 for LDA, which brings the pure host to that functional's own volume. HSE06 took the coarser mesh, and its energies add r²SCAN's change from that to the finer one. There is no spin–orbit coupling, and no vibration or temperature. Neighbours are listed out to 1.91 Å, or to 1.22 times the nearest one's distance if that is more.", "known_errors": "Against measured intrinsic, I2 and single Shockley faults in 20 semiconductors, the median error was 10% (6 mJ/m²) in r²SCAN, 11% in HSE06, 18% in PBEsol and 29% in LDA. r²SCAN missed by a factor of 1.7 to 4.6 in ZnO, where it was low, and in GaN, InN, BeO, ZnS and ZnSe, where it was high. Other stackings' energies weren't checked. Cells half as long again moved 14 faults' energies by 1.2 mJ/m² (0.5%) on average, and at most by 9 (2.5%). The effect of strain or of carriers hasn't been checked against measurements.", "fault_energy_mJ_per_m2": {"r2SCAN": 93.3, "HSE06": 94.5, "PBEsol": 76.8, "LDA": 83.1}, "agreement": "The methods agree on the sign. They span 17.7, or 20% of their mean size.", "at_the_fault_r2SCAN": {"energy_for_each_cell_of_the_plane_meV": 32.9, "area_of_that_cell_ang2": 5.64, "on_the_coarser_mesh_mJ_per_m2": 93.4, "expansion_along_the_normal_ang": 0.019, "layers_by_cubic_or_hexagonal_stacking": "cccccccchcccccccccccccccchcccccccc", "nearest_inequivalent_atoms": [{"element": "B", "height_ang": -4.96, "stacking": "cubic", "neighbours_ang": "4 N at 1.563", "bader_charge_e": 2.26}, {"element": "N", "height_ang": -3.4, "stacking": "cubic", "neighbours_ang": "4 B at 1.563", "bader_charge_e": -2.26}, {"element": "B", "height_ang": -2.88, "stacking": "cubic", "neighbours_ang": "4 N at 1.563", "bader_charge_e": 2.26}, {"element": "N", "height_ang": -1.31, "stacking": "cubic", "neighbours_ang": "4 B at 1.564", "bader_charge_e": -2.26}, {"element": "B", "height_ang": -0.79, "stacking": "hexagonal", "neighbours_ang": "3 N at 1.564, 1 N at 1.576", "bader_charge_e": 2.26}, {"element": "N", "height_ang": 0.79, "stacking": "hexagonal", "neighbours_ang": "3 B at 1.564, 1 B at 1.576", "bader_charge_e": -2.25}, {"element": "B", "height_ang": 1.31, "stacking": "cubic", "neighbours_ang": "4 N at 1.564", "bader_charge_e": 2.26}, {"element": "N", "height_ang": 2.87, "stacking": "cubic", "neighbours_ang": "4 B at 1.563", "bader_charge_e": -2.26}, {"element": "B", "height_ang": 3.4, "stacking": "cubic", "neighbours_ang": "4 N at 1.563", "bader_charge_e": 2.26}, {"element": "N", "height_ang": 4.96, "stacking": "cubic", "neighbours_ang": "4 B at 1.563", "bader_charge_e": -2.26}]}, "perfect_crystal_r2SCAN": {"space_group": "F-43m (216)", "unstrained_cell_to_which_the_indices_refer": {"a_ang": 3.61, "b_ang": 3.61, "c_ang": 3.61, "alpha": 90.0, "beta": 90.0, "gamma": 90.0}, "bulk_modulus_at_fixed_shape_and_sites_GPa": 391, "unstrained_gap_eV": 5.0, "atoms": [{"element": "N", "neighbours_ang": "4 B at 1.563", "bader_charge_e": -2.26}, {"element": "B", "neighbours_ang": "4 N at 1.563", "bader_charge_e": 2.26}]}, "structure_r2SCAN": {"space_group": "P6_3mc (186)", "cell_ang": [[2.552, 0.0, 0.0], [1.276, 2.21, 0.0], [0.0, 0.0, 70.896]], "atoms_ang": ["B 0.000 0.000 -0.019", "N 0.000 0.000 1.544", "B 2.552 1.474 2.065", "N 2.552 1.474 3.628", "B 1.276 0.737 4.149", "N 1.276 0.737 5.712", "B 0.000 0.000 6.233", "N 0.000 0.000 7.796", "B 2.552 1.474 8.317", "N 2.552 1.474 9.880", "B 1.276 0.737 10.401", "N 1.276 0.737 11.965", "B 0.000 0.000 12.485", "N 0.000 0.000 14.049", "B 2.552 1.474 14.569", "N 2.552 1.474 16.132", "B 1.276 0.737 16.658", "N 1.276 0.737 18.233", "B 2.552 1.474 18.757", "N 2.552 1.474 20.319", "B 0.000 0.000 20.840", "N 0.000 0.000 22.403", "B 1.276 0.737 22.924", "N 1.276 0.737 24.487", "B 2.552 1.474 25.009", "N 2.552 1.474 26.571", "B 0.000 0.000 27.093", "N 0.000 0.000 28.655", "B 1.276 0.737 29.177", "N 1.276 0.737 30.740", "B 2.552 1.474 31.261", "N 2.552 1.474 32.824", "B 0.000 0.000 33.345", "N 0.000 0.000 34.908", "B 1.276 0.737 35.429", "N 1.276 0.737 36.992", "B 2.552 1.474 37.513", "N 2.552 1.474 39.076", "B 0.000 0.000 39.597", "N 0.000 0.000 41.160", "B 1.276 0.737 41.681", "N 1.276 0.737 43.244", "B 2.552 1.474 43.765", "N 2.552 1.474 45.328", "B 0.000 0.000 45.849", "N 0.000 0.000 47.412", "B 1.276 0.737 47.933", "N 1.276 0.737 49.496", "B 2.552 1.474 50.017", "N 2.552 1.474 51.580", "B 0.000 0.000 52.105", "N 0.000 0.000 53.681", "B 2.552 1.474 54.205", "N 2.552 1.474 55.767", "B 1.276 0.737 56.288", "N 1.276 0.737 57.851", "B 0.000 0.000 58.372", "N 0.000 0.000 59.935", "B 2.552 1.474 60.456", "N 2.552 1.474 62.019", "B 1.276 0.737 62.540", "N 1.276 0.737 64.103", "B 0.000 0.000 64.624", "N 0.000 0.000 66.187", "B 2.552 1.474 66.708", "N 2.552 1.474 68.271", "B 1.276 0.737 68.792", "N 1.276 0.737 70.355"]}, "notes_on_the_results": {"doubts": ["In HSE06 the DFT code warned of excitonic_instability. That is a numerical caution on a cell with little or no gap, and not a finding."]}, "run_times": ["r²SCAN relaxation of the perfect crystal, in the DFT code (2 atoms): 6 s on 8 vCPUs (AMD EPYC).", "r²SCAN relaxation of a fault, with single points of it and of the perfect crystal, in the DFT code, in which at least one calculation stopped for want of memory (68 atoms): 1,057 s on 16 vCPUs (AMD EPYC).", "HSE06 single points on r²SCAN's structures, in the DFT code (68 atoms): 2,062 s on 32 vCPUs (AMD EPYC 9755).", "PBEsol search for the perfect crystal's volume, in the DFT code (2 atoms): 4 s on 8 vCPUs (AMD EPYC).", "PBEsol single points on r²SCAN's structures, in the DFT code (68 atoms): 564 s on 32 vCPUs (AMD EPYC 9755).", "LDA search for the perfect crystal's volume, in the DFT code (2 atoms): 3 s on 8 vCPUs (AMD EPYC).", "LDA single points on r²SCAN's structures, in the DFT code (68 atoms): 461 s on 32 vCPUs (AMD EPYC 9755)."]}